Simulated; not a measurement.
{"formula": "Ta4Ga2C", "space_group": "Pbam", "property": "plasma frequency and Fermi velocity", "method": {"name": "r²SCAN", "program": "The DFT code and BoltzTraP2 26.3.1", "known_error": "In our tests on 28 metals, its plasma frequencies missed the measured ones by 13% in the median and were mostly too high, most of all in the magnets Fe and FeSn, at 1.7 and 2.6 times the measured."}, "notes": ["BoltzTraP2 interpolated the bands from 432 irreducible k-points. The sums over the Fermi surface are at 300 K, without spin–orbit coupling. The plasma frequency is Drude's, unscreened. All electrons are taken to have one mean free path λ, which isn't calculated. Correlations that make electrons heavier are left out."], "structure": {"cell": {"a": 7.219, "b": 9.908, "c": 3.076}, "sites": [["Ta", "4g", 0.18, 0.0786, 0], ["Ta", "4h", 0.139, 0.8031, 0.5], ["Ga", "4g", 0.0616, 0.3715, 0], ["C", "2b", 0, 0, 0.5]], "relaxed_in": "r²SCAN", "starting_structure": "a calculated one from the Alexandria database"}, "values": {"plasma_frequency_eV": 3.52, "rms_fermi_velocity_1e5_m_per_s": 4.52, "resistivity_times_mean_free_path_1e-16_ohm_m2": 18.7, "lowest_plasma_frequency_eV": 2.07, "highest_plasma_frequency_eV": 5.27, "resistivity_times_mean_free_path_along_best_axis_1e-16_ohm_m2": 8.47, "resistivity_times_mean_free_path_along_worst_axis_1e-16_ohm_m2": 51.3}, "ground_state": {"method": "r²SCAN", "program": "dft", "energy_above_hull_meV_per_atom": 120, "magnetic_order": "none"}, "notes_on_the_results": {"notes": ["The plasma frequency is 5.27 eV along c, 2.23 along b and 2.07 along a, with a root mean square of 3.52. On their own k-mesh, these sums have 0.36 states per eV and atom at the Fermi level.", "The resistivity times λ is 8.47 × 10⁻¹⁶ Ω m² along c, 44.3 along b and 51.3 along a, with a harmonic mean of 18.7."]}, "run_times": {"this_property": ["r²SCAN single point with band energies, 5 runs (14 atoms, 216 k-points): from 11 s (bands at 72 k-points) to 22 s (bands at 320 k-points) on 16 vCPUs (AMD EPYC), summing to 94 s.", "BoltzTraP2, band interpolation and Boltzmann transport, 3 runs (14 atoms, 10 bands): from 5 s (72 irreducible k-points) to 6 s (432 irreducible k-points) on 4 vCPUs (AMD EPYC), summing to 16 s.", "Together these used 26 vCPU-minutes."]}}